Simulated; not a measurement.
{"formula": "ErPdSn", "space_group": "P-62m", "property": "pair of antisites", "of": {"defect": "Pd and Sn on each other's sites", "charge": 0}, "method": {"name": "r²SCAN supercell, relaxed in a fixed cell", "program": "our DFT code", "known_error": "It wasn't checked against measurement; in our tests larger cells changed it by up to 0.52 eV, and may change it by more where the two atoms aren't neighbours or leave their sites."}, "notes": ["Two nearby atoms of unlike elements, from among Er, Pd and Sn, were exchanged in a supercell of 54 atoms that repeats every 10.9 Å, and all atoms were relaxed in the fixed cell.", "An element's sites are numbered in the order in which the structure lists them.", "The values leave out spin–orbit coupling.", "The remaining notes are on the crystal's structure and ground state.", "Er is calculated as trivalent, with its 4f electrons held in the core, so their moment and levels are left out. Its PAW file is pslibrary's, regenerated with an added f projector that was set by agreement with VASP.", "The ground state's values with spin–orbit coupling are our DFT code's without it, plus the changes that VASP finds in r²SCAN, since our DFT code can't add it with our PAW files that hold 4f electrons in the core."], "structure": {"cell": {"a": 7.45, "c": 3.966}, "sites": [["Er", "3f", 0.4067, 0, 0], ["Pd", "1a", 0, 0, 0], ["Pd", "2d", "1/3", "2/3", 0.5], ["Sn", "3g", 0.7411, 0, 0.5]], "relaxed_in": "r²SCAN", "starting_structure": "a calculated one from the Materials Project"}, "values": {"energy_to_exchange_two_nearby_atoms_eV": 1.43}, "ground_state": {"method": "r²SCAN", "program": "our DFT code", "energy_above_hull_meV_per_atom": 0, "magnetic_order_without_4f_moments": "none"}, "notes_on_the_results": {"notes": ["The cheapest pair that stays exchanged is Pd2–Sn (2.80 Å), whose exchange takes 1.43 eV.", "The mean distance to the atoms that were nearest to each site goes from 2.94 to 3.03 Å with Sn on Pd2's site (6 Er, 1 Pd and 2 Sn, which end at 2.72 to 3.18 Å) and from 2.78 to 2.83 Å with Pd on Sn's site (3 Pd and 1 Sn, which end at 2.72 to 2.92 Å).", "A learned potential (PET-OMat) gave DFT its first guesses, and found no other low minimum by pushing the atoms around this pair, leaving aside any in which it goes back. Also relaxed: Er–Pd2 (5.62 Å), 4.58 eV higher; another Er–Pd2 (5.62 Å), 4.62 eV higher. Er–Pd2 (3.01 Å) doesn't count, since on relaxing one of the two atoms goes back to its own site. Further pairs were relaxed only with that potential, which puts Er–Sn (3.31 Å), Pd1–Sn (2.77 Å), Er–Sn (3.18 Å) and Er–Pd1 (3.03 Å) higher, though it can misrank them."]}, "run_times": {"this_property": ["The learned potential PET-OMat, relaxations of a supercell with an antisite pair, 2 runs (54 atoms): 30 s (6 defect positions) and 49 s (2 defect positions) on 16 vCPUs (AMD EPYC).", "Our DFT code, r²SCAN relaxation in a fixed cell, 6 runs (54 atoms, 3×3×3 k-mesh): from 96 s (4 steps) to 5.2 min (16 steps) on 16 vCPUs (AMD EPYC), summing to 17 min.", "Our DFT code, r²SCAN single point, 12 runs: from 56 s (9 atoms, 1,050 k-points) to 7.5 min (54 atoms, 175 k-points) on 16 vCPUs (AMD EPYC), summing to 53 min.", "Our DFT code, r²SCAN single point (9 atoms, 162 k-points): 17 s on 4 vCPUs (AMD EPYC).", "Together these used 19 vCPU-hours.", "Its runs, timed or not, include those on the perfect crystal."]}}